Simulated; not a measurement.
{"formula": "Ba2TaVO6", "space_group": "I4/mmm", "property": "infrared spectrum", "method": {"name": "r²SCAN+U (U = 1 eV on V), from the harmonic vibrations at Γ and the Born charges, with those charges from Berry phases, and with the electronic permittivity in HSE06", "program": "dft", "known_error": "In our tests of r²SCAN on 200 measured infrared and Raman lines of 41 crystals, half of the frequencies were within 1.6% and nine in ten within 7%, soft ones worst, but no intensity was compared with a measurement; none of those tests was on a magnet."}, "notes": ["In our tests HSE06's electronic permittivity was 5% below the measured one in MnO, and 7 to 25% below PBEsol+U's in four oxides.", "By symmetry, the optical modes are 2A1g + 2B1g + B2g + 3Eg, seen in Raman spectra alone; 4A2u + 5Eu, seen in infrared spectra alone; and A2g + B1u, seen in neither.", "Only a few kinds of bond are examined in naming a mode's motion, so it may also stretch others.", "The lines are at their harmonic, transverse frequencies. Stability away from Γ wasn't calculated. Intensities are areas, averaged over directions and for a mole of the formula as it's written. A relative one has the largest as 100, and is null where symmetry forbids the line. Brackets give the direction of the field that is absorbed. Only the main shares of the kinetic energy are given.", "The values leave out spin–orbit coupling.", "The remaining notes are on the crystal's structure and ground state.", "In our tests on oxides, the gap in r²SCAN with a U missed measured ones by 0.5 eV on average, and was about as often too wide as too narrow.", "r²SCAN+U can choose the wrong magnetic order, or give one to a crystal that really has none.", "With a U, an order of the d orbitals can distort a crystal far more than it really does."], "caution": "The crystal's structure or ground state is in some doubt; see the notes after the results.", "values": {"infrared_active_lines": 9, "strongest_line_cm-1": 225, "its_intensity_km_per_mol": 6027, "total_intensity_km_per_mol": 13254, "highest_polar_longitudinal_frequency_cm-1": 711, "lines": [{"frequency_cm-1": 126, "symmetry": "B1g", "relative_intensity": null, "raman_active": true, "kinetic_energy": "Ba 100%"}, {"frequency_cm-1": 126, "symmetry": "Eg", "relative_intensity": null, "raman_active": true, "kinetic_energy": "Ba 100%"}, {"frequency_cm-1": 141, "symmetry": "Eu (⊥ c)", "relative_intensity": 4, "raman_active": false, "kinetic_energy": "Ba 54%, Ta 29%"}, {"frequency_cm-1": 147, "symmetry": "A2u (∥ c)", "relative_intensity": 3, "raman_active": false, "kinetic_energy": "Ba 54%, Ta 29%"}, {"frequency_cm-1": 156, "symmetry": "A2g", "relative_intensity": null, "raman_active": false, "kinetic_energy": "O 100%"}, {"frequency_cm-1": 166, "symmetry": "Eg", "relative_intensity": null, "raman_active": true, "kinetic_energy": "O 100%"}, {"frequency_cm-1": 225, "symmetry": "Eu (⊥ c)", "relative_intensity": 100, "raman_active": false, "kinetic_energy": "O 79%"}, {"frequency_cm-1": 284, "symmetry": "A2u (∥ c)", "relative_intensity": 8, "raman_active": false, "kinetic_energy": "Ta 38%, V 34%, O 28%"}, {"frequency_cm-1": 294, "symmetry": "Eu (⊥ c)", "relative_intensity": 10, "raman_active": false, "kinetic_energy": "O 76%"}, {"frequency_cm-1": 308, "symmetry": "B1u", "relative_intensity": null, "raman_active": false, "kinetic_energy": "O 100%"}, {"frequency_cm-1": 321, "symmetry": "Eu (⊥ c)", "relative_intensity": 13, "raman_active": false, "kinetic_energy": "V 69%, O 20%"}, {"frequency_cm-1": 325, "symmetry": "A2u (∥ c)", "relative_intensity": 33, "raman_active": false, "kinetic_energy": "V 52%, O 46%", "motion": "stretches V–O"}, {"frequency_cm-1": 413, "symmetry": "Eg", "relative_intensity": null, "raman_active": true, "kinetic_energy": "O 100%"}, {"frequency_cm-1": 427, "symmetry": "B1g", "relative_intensity": null, "raman_active": true, "kinetic_energy": "O 100%"}, {"frequency_cm-1": 514, "symmetry": "Eu (⊥ c)", "relative_intensity": 33, "raman_active": false, "kinetic_energy": "O 99%", "motion": "stretches Ta–O and V–O"}, {"frequency_cm-1": 516, "symmetry": "A2u (∥ c)", "relative_intensity": 15, "raman_active": false, "kinetic_energy": "O 98%", "motion": "stretches Ta–O and V–O"}, {"frequency_cm-1": 521, "symmetry": "B2g", "relative_intensity": null, "raman_active": true, "kinetic_energy": "O 100%", "motion": "stretches Ta–O and V–O"}, {"frequency_cm-1": 574, "symmetry": "A1g", "relative_intensity": null, "raman_active": true, "kinetic_energy": "O 100%", "motion": "stretches Ta–O and V–O"}, {"frequency_cm-1": 791, "symmetry": "A1g", "relative_intensity": null, "raman_active": true, "kinetic_energy": "O 100%", "motion": "stretches Ta–O and V–O"}]}, "structure": {"cell": {"a": 5.687, "c": 8.227}, "sites": [["Ba", "4d", 0, 0.5, 0.25], ["Ta", "2a", 0, 0, 0], ["V", "2b", 0, 0, 0.5], ["O", "4e", 0, 0, 0.2422], ["O", "8h", 0.2492, 0.2492, 0]], "relaxed_in": "r²SCAN+U (U = 1 eV on V)", "starting_structure": "a calculated one from the Alexandria database"}, "ground_state": {"method": "r²SCAN+U", "program": "dft", "energy_above_hull_meV_per_atom": 0, "magnetic_order": "antiferromagnetic"}, "notes_on_the_results": {"notes": ["The Born charges, as means over directions and each element's atoms, are 2.79 for Ba, 7.30 for Ta, 4.29 for V and −2.86 for O. A line's dipole needn't follow from the mean Born charges, since their principal values run from 3.22 to 4.82 for V and from −4.97 to −1.79 for O.", "The remaining notes are on the crystal's structure and ground state.", "The crystal's relaxation began in space group Fm-3m with 10 atoms in the primitive cell, and didn't keep that symmetry.", "The lowest calculated mixture of competing phases rests on the fitted energy of V, with which that metal's compounds are usually off by 0.1 eV for each of its atoms, and seldom by over 0.3. Alloys and other metal-rich compounds of V are left out in r²SCAN+U, and one of them might lower the mixture.", "Against the structure on which the magnetic orders were first compared, the lowest one's relaxation strains the crystal by up to 1.6%."]}, "run_times": {"this_property": ["r²SCAN+U finite-difference Γ-point phonons with their ground state (20 atoms, 96 k-points, spin-polarised): 4.4 min on 16 vCPUs (AMD EPYC).", "r²SCAN+U single point with Berry-phase polarisation, 13 runs (20 atoms, 245 k-points, spin-polarised): 9 to 96 s each on 16 vCPUs (AMD EPYC), summing to 7.2 min.", "HSE06 single point (20 atoms, 36 k-points, spin-polarised): 3.1 min on 16 vCPUs (AMD EPYC).", "HSE06 DFPT permittivity and Born charges with their ground state (20 atoms, 36 k-points, further k-points of its own for the field's response, spin-polarised): 3.6 min on 32 vCPUs (AMD EPYC).", "Together these used 5.8 vCPU-hours."]}}